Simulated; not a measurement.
{"property": "core-level binding energies and their shifts (XPS)", "surface": "hydroxylated wurtzite ZnO(0001), with 5.6 bridging OH per nm²", "species": "What this step leaves on the surface.", "step": "Co-reactant's ligand exchange, on hydroxylated wurtzite ZnO(0001), with 5.6 bridging OH per nm²: first SnMe(NMe₂)₃ binds at O–H and loses NMe₂ as HNMe₂; and in this step H₂O replaces the grafted group's NMe₂ with OH, releasing HNMe₂", "equation": "O–SnMe(NMe₂)₂* + H₂O → O–SnMe(NMe₂)(OH)* + HNMe₂", "notation": "A star marks what is bound to the surface. The atoms before a grafted atom count the surface's hydrogens that its ligands have taken, and it may be bonded to more. Me is methyl and NMe₂ is dimethylamido.", "molecules": ["SnMe(NMe₂)₃, tris(dimethylamido)(methyl)tin", "H₂O, water", "HNMe₂, dimethylamine"], "structure_from": "r²SCAN+rVV10 in our DFT code relaxed it, after a search with a learned potential. In that functional the step's energy is -0.78 eV, where a negative one is downhill. That doesn't show that the step occurs, and the product may have lower forms.", "series": ["Core levels after a step on several surfaces: first SnMe(NMe₂)₃ binds at X–H and loses NMe₂ as HNMe₂; and in this step H₂O replaces the grafted group's NMe₂ with OH, releasing HNMe₂, changing the surface", "Core levels after a step on hydroxylated wurtzite ZnO(0001), with 5.6 bridging OH per nm²: first a precursor of Sn binds at O–H and loses NMe₂ as HNMe₂; and in this step H₂O replaces the grafted group's NMe₂ with OH, releasing HNMe₂, changing the rest of the precursor"], "slab": "The slab was cut from the bulk crystal, with 4 bilayers, of which the lowest 2 are held. It has one OH for every two top Zn, at places that were sought with the learned potential PET-MAD and ranked in r²SCAN+rVV10. Its back has H on half of the O, which fills its bands. Here its cell has 55 O, 48 Zn, 21 H, Sn, 3 C and N in all, on 1.08 nm², which makes 0.92 of the added species per nm². The slab is undoped, so the field of the crystal's spontaneous polarisation isn't screened by carriers.", "definition": "A binding energy is the energy that takes one electron out of that atom's core shell, with the other electrons relaxed and the nuclei held, as in the main line of an X-ray photoelectron spectrum (XPS). It counts from the clean face's vacuum level, with the substrate's own lines held where they are on the clean face, as spectra are aligned in practice. A measured spectrum counts from the sample's Fermi level, and so lies several eV lower, so it's the distances between the lines here, the substrate's included, that compare with one. A shift is this line less the other, so that a positive one is a higher binding energy. Its initial-state part is the change in the depth of the shell's Kohn–Sham level without a hole, and its final-state part is the rest, which is negative where the hole is better screened. Satellites, multiplets and vibrations are left out.", "method": "Plane-wave PAW DFT in VASP 6.6.1, in r²SCAN, HSE06 and PBEsol, all on that one structure, with a cutoff of 450 eV, real-space projectors, Gaussian smearing of 0.05 eV, the Γ point, and the Coulomb kernel cut off across the vacuum. The PAW files are O, Zn, H, Sn_d, C and N_GW. Each energy is the difference of two self-consistent total energies, with and without the hole (ΔSCF). The hole is spherical and has no spin, and the rest of the core is frozen. The runs have no spin. The electron leaves the slab. Our own classical correction turns the thin slab, with a hole in every cell, into a thick solid with one hole. It treats the hole as a charge in a layered dielectric (after Komsa and Pasquarello, Phys. Rev. Lett. 110, 095505, 2013), whose permittivity is the slab's own answer to a field in r²SCAN. With a hole the bands' fillings are held, with few or no empty bands, so VASP's warnings of too few bands and of their order are expected. The energy is minimised until a step gains under 3 meV, or for at most 16 steps (twice, if those still gain over 30), in PBEsol from the ground state's orbitals, and then in each other functional from the last one's. That aims at the state which grows out of the ground state, though where the hole pulls an empty level down, electrons can drift into it. Charges are Bader's, from critic2, and count the hole's own. They're only a rough guide to a shift, since a hole makes its atom's basin swell, and the border between two atoms of one element moves easily. So a species' gain of Bader electrons overstates what the hole draws from the slab, most of all where its atom is bonded to the surface. A bond here is a distance within about 0.4 Å of the sum of two covalent radii.", "scale": "The calculation gives only differences, so each functional is made to match one measured line of each element, which no shift depends on: Sn 3d5/2 at 484.9 eV from the Fermi level in white tin (as given by the X-Ray Data Booklet), with HSE06 made to match r²SCAN on SnMe4 gas instead; O 1s at 539.9 eV in H2O gas (as given by Ozaki et al., 2016); N 1s at 405.52 eV in NH3 gas (as given by Jana and Herbert, 2023); C 1s at 290.84 eV in CH4 gas (as given by Wang and Chong, 2025); Zn 2p3/2 at 1021.8 eV from the Fermi level in zinc (as given by the X-Ray Data Booklet), with HSE06 made to match r²SCAN on ZnMe2 gas instead. ", "known_errors": "Our lab check was on OH, water and small molecules on oxides, half of them on TiO₂. r²SCAN missed 14 measured shifts between two lines of one element in one sample by 0.30 eV on average, or 11% of their mean size (HSE06 by 0.31 eV and PBEsol by 0.29 eV), and by 1.1 at most, and had the right sign in 14 of the 14 of 0.2 eV or more. It missed 4 distances between lines of unlike elements by 0.34 eV on average, or 0.16% (HSE06 by 0.26 eV and PBEsol by 0.53 eV), and by 0.5 at most. That met our own marks. It had no case like this one, with such a species on this sort of substrate, so these values' errors may be larger. The scale of Sn and Zn is set in a metallic crystal, and carries over to other materials less well. On such scales r²SCAN's binding energies of gases were off from measurements by -0.1 to +0.1 eV for Sn, -1.2 to -0.3 eV for Ti, -1.1 to -0.3 eV for Cr, +0.3 to +0.4 eV for Fe and +0.2 to +0.9 eV for Co (at most 0.3%), and no other element was tested. A distance between such a line and another element's has that error too, and shifts between like compounds should be surer. On the molecules by which we chose the PAW files, r²SCAN's shifts differed on average from those of all-electron PySCF, whose whole core relaxes, by 0.03 eV for Sn (1%; 5 molecules; 0.17 eV in the final-state part alone), 0.03 eV for O (2%; 8 molecules; 0.05 eV in the final-state part alone), 0.04 eV for N (1%; 8 molecules; 0.02 eV in the final-state part alone), 0.05 eV for C (1%; 10 molecules; 0.03 eV in the final-state part alone) and 0.14 eV for Zn (6%; 3 molecules; 0.29 eV in the final-state part alone). In tests on a few insulators and semiconductors, a line moved by 0.03 eV on average and 0.16 at most with the holes twice as far apart, at the same coverage (21 holes, in PBEsol); by 0.03 eV on average and 0.10 at most with a thicker slab (9 holes, in PBEsol); by 0.01 eV on average and 0.08 at most with a finer k-mesh (15 holes, in PBEsol); by 0.03 eV on average and 0.13 at most with a cutoff of 600 eV and exact projectors (9 holes, in r²SCAN). Between our thin slabs of one compound, the distance of the substrate's own lines from each other varies by up to about 0.4 eV (0.7 in SrTiO₃). No shift of a surface species from a free molecule was checked against measurements, and such a one also has the error of the face's vacuum level. The lines are for this coverage, and include the field of the species in the other cells. In three PBEsol tests outside metals, a quarter of the coverage moved a line by 0.14 to 0.37 eV, or 14 to 27% of the species' change to the vacuum level. A line also depends on its structure: bonds 0.02 Å shorter moved one molecule's Hf 4f by 0.22 eV.", "doubts_on_the_structure": ["Each line's atom is described by its bonds in the structure that was used."], "not_calculated": "The lines of 1 further sort of atom in or beside the species.", "substrate": {"about": "Its own lines are of a hole on one atom near the clean slab's middle, which is only 5 Å under its outermost atoms, moved by their initial-state shifts to the mean of that element's atoms there.", "doubt": "This polar slab has a field of its own, which tilted the inner levels by about 0.14 eV a bilayer in a PBEsol test of one ending. That lowers the top's lines against the substrate's own by roughly 0.2 eV, which isn't taken out, and can be most of a shift.", "binding_energy_eV": {"Zn 2p3/2": {"r²SCAN": 1024.07, "HSE06": 1024.06, "PBEsol": 1024.09}, "O 1s": {"r²SCAN": 533.28, "HSE06": 533.11, "PBEsol": 533.52}}, "standard_deviation_of_those_atoms'_levels_in_r²SCAN_eV": {"Zn": 0.13, "O": 0.07}, "electronic_permittivity_in_the_slab's_middle_in_r²SCAN": 4.6, "change_of_the_vacuum_level_from_the_clean_face's_in_r²SCAN_eV": 0.79}, "lines": [{"line": "Sn 3d5/2", "atom": "Sn1", "which_is": "Sn in C3H10NOSn, bonded to O, C and N, and to 2 O of the surface", "atoms_like_it_with_itself": 1, "bond_lengths_ang": {"O": [2.12], "C": [2.14], "N": [2.19], "surface O": [1.96, 2.13]}, "height_over_the_clean_face's_outermost_heavy_atom_ang": 1.3, "binding_energy_eV": {"r²SCAN": 489.47, "HSE06": 489.53, "PBEsol": 489.32}, "shifts": [{"from": "free SnMe(NMe2)3's Sn bonded to 3 N and C", "eV": {"r²SCAN": -2.0, "HSE06": -2.01, "PBEsol": -2.02}, "initial-state_part_in_r²SCAN_eV": -1.08, "final-state_part_in_r²SCAN_eV": -0.92}], "in_r²SCAN": {"bader_charge_without_and_with_the_hole_e": [2.15, 2.37], "species'_gain_of_bader_electrons_with_the_hole": 0.38, "correction_for_the_hole's_images_already_included_eV": 3.25}}, {"line": "O 1s", "atom": "O2", "which_is": "O in C3H10NOSn, bonded to H and Sn, and to Zn of the surface", "atoms_like_it_with_itself": 1, "bond_lengths_ang": {"H": [0.97], "Sn": [2.12], "surface Zn": [2.05]}, "height_over_the_clean_face's_outermost_heavy_atom_ang": 0.6, "binding_energy_eV": {"r²SCAN": 534.66, "HSE06": 534.59, "PBEsol": 534.67}, "shifts": [{"from": "the substrate's own line", "eV": {"r²SCAN": 1.38, "HSE06": 1.48, "PBEsol": 1.14}, "initial-state_part_in_r²SCAN_eV": 0.45, "final-state_part_in_r²SCAN_eV": 0.93}, {"from": "free H2O's O bonded to 2 H", "eV": {"r²SCAN": -5.24, "HSE06": -5.31, "PBEsol": -5.23}, "initial-state_part_in_r²SCAN_eV": -1.62, "final-state_part_in_r²SCAN_eV": -3.62}], "in_r²SCAN": {"bader_charge_without_and_with_the_hole_e": [-1.29, -0.85], "species'_gain_of_bader_electrons_with_the_hole": 0.28, "correction_for_the_hole's_images_already_included_eV": 3.11}}, {"line": "N 1s", "atom": "N3", "which_is": "N in C3H10NOSn, bonded to 2 C and Sn, and to Zn of the surface", "atoms_like_it_with_itself": 1, "bond_lengths_ang": {"C": [1.46, 1.46], "Sn": [2.19], "surface Zn": [2.06]}, "height_over_the_clean_face's_outermost_heavy_atom_ang": 0.8, "binding_energy_eV": {"r²SCAN": 401.77, "HSE06": 401.8, "PBEsol": 401.95}, "shifts": [{"from": "free SnMe(NMe2)3's N bonded to 2 C and Sn", "eV": {"r²SCAN": -1.46, "HSE06": -1.5, "PBEsol": -1.46}, "initial-state_part_in_r²SCAN_eV": -0.24, "final-state_part_in_r²SCAN_eV": -1.22}], "in_r²SCAN": {"bader_charge_without_and_with_the_hole_e": [-1.23, -1.19], "species'_gain_of_bader_electrons_with_the_hole": 0.3, "correction_for_the_hole's_images_already_included_eV": 3.19}}, {"line": "C 1s", "atom": "C4", "which_is": "C in C3H10NOSn, bonded to 3 H and N", "atoms_like_it_with_itself": 2, "bond_lengths_ang": {"H": [1.09, 1.1, 1.1], "N": [1.46]}, "height_over_the_clean_face's_outermost_heavy_atom_ang": 1.3, "binding_energy_eV": {"r²SCAN": 288.96, "HSE06": 288.98, "PBEsol": 288.91}, "shifts": [{"from": "free SnMe(NMe2)3's C bonded to 3 H and N", "eV": {"r²SCAN": -1.91, "HSE06": -1.91, "PBEsol": -1.95}, "initial-state_part_in_r²SCAN_eV": -0.67, "final-state_part_in_r²SCAN_eV": -1.24}], "in_r²SCAN": {"bader_charge_without_and_with_the_hole_e": [0.31, -0.79], "species'_gain_of_bader_electrons_with_the_hole": 0.18, "correction_for_the_hole's_images_already_included_eV": 3.23}}, {"line": "C 1s", "atom": "C5", "which_is": "C in C3H10NOSn, bonded to 3 H and Sn", "atoms_like_it_with_itself": 1, "bond_lengths_ang": {"H": [1.09, 1.09, 1.09], "Sn": [2.14]}, "height_over_the_clean_face's_outermost_heavy_atom_ang": 3.4, "binding_energy_eV": {"r²SCAN": 287.75, "HSE06": 287.81, "PBEsol": 287.83}, "shifts": [{"from": "free SnMe(NMe2)3's C bonded to 3 H and Sn", "eV": {"r²SCAN": -2.18, "HSE06": -2.18, "PBEsol": -2.16}, "initial-state_part_in_r²SCAN_eV": -1.28, "final-state_part_in_r²SCAN_eV": -0.9}], "in_r²SCAN": {"bader_charge_without_and_with_the_hole_e": [-0.41, -1.22], "species'_gain_of_bader_electrons_with_the_hole": 0.26, "correction_for_the_hole's_images_already_included_eV": 3.56}}, {"line": "O 1s", "atom": "O6", "which_is": "surface O bonded to H and Zn, and to Sn of the species", "atoms_like_it_with_itself": 1, "bond_lengths_ang": {"H": [0.98], "Zn": [2.04], "species Sn": [2.13]}, "hydrogen_bonds": ["donated to O, 1.94 Å from the H"], "height_over_the_clean_face's_outermost_heavy_atom_ang": 0.6, "binding_energy_eV": {"r²SCAN": 534.37, "HSE06": 534.29, "PBEsol": 534.41}, "shifts": [{"from": "the substrate's own line", "eV": {"r²SCAN": 1.09, "HSE06": 1.17, "PBEsol": 0.89}, "initial-state_part_in_r²SCAN_eV": 0.18, "final-state_part_in_r²SCAN_eV": 0.91}], "in_r²SCAN": {"bader_charge_without_and_with_the_hole_e": [-1.32, -0.86], "correction_for_the_hole's_images_already_included_eV": 3.12}}, {"line": "Zn 2p3/2", "atom": "Zn7", "which_is": "surface Zn bonded to 3 O, and to N of the species", "atoms_like_it_with_itself": 1, "bond_lengths_ang": {"O": [1.97, 1.99, 1.99], "species N": [2.06]}, "height_over_the_clean_face's_outermost_heavy_atom_ang": -1.2, "binding_energy_eV": {"r²SCAN": 1024.32, "HSE06": 1024.35, "PBEsol": 1024.28}, "shifts": [{"from": "the substrate's own line", "eV": {"r²SCAN": 0.25, "HSE06": 0.29, "PBEsol": 0.2}, "initial-state_part_in_r²SCAN_eV": 0.28, "final-state_part_in_r²SCAN_eV": -0.03}], "in_r²SCAN": {"bader_charge_without_and_with_the_hole_e": [1.24, 1.82], "correction_for_the_hole's_images_already_included_eV": 2.96}}, {"line": "Zn 2p3/2", "atom": "Zn8", "which_is": "surface Zn bonded to 3 O, and to O of the species", "atoms_like_it_with_itself": 1, "bond_lengths_ang": {"O": [1.94, 1.94, 1.98], "species O": [2.05]}, "height_over_the_clean_face's_outermost_heavy_atom_ang": -1.4, "binding_energy_eV": {"r²SCAN": 1024.17, "HSE06": 1024.19, "PBEsol": 1024.14}, "shifts": [{"from": "the substrate's own line", "eV": {"r²SCAN": 0.1, "HSE06": 0.13, "PBEsol": 0.05}, "initial-state_part_in_r²SCAN_eV": 0.0, "final-state_part_in_r²SCAN_eV": 0.1}], "in_r²SCAN": {"bader_charge_without_and_with_the_hole_e": [1.27, 1.86], "correction_for_the_hole's_images_already_included_eV": 2.94}}, {"line": "O 1s", "atom": "O9", "which_is": "surface O bonded to Zn, and to Sn of the species", "atoms_like_it_with_itself": 1, "bond_lengths_ang": {"Zn": [1.9], "species Sn": [1.96]}, "height_over_the_clean_face's_outermost_heavy_atom_ang": 0.7, "binding_energy_eV": {"r²SCAN": 532.08, "HSE06": 531.97, "PBEsol": 532.3}, "shifts": [{"from": "the substrate's own line", "eV": {"r²SCAN": -1.2, "HSE06": -1.15, "PBEsol": -1.23}, "initial-state_part_in_r²SCAN_eV": -1.25, "final-state_part_in_r²SCAN_eV": 0.05}], "in_r²SCAN": {"bader_charge_without_and_with_the_hole_e": [-1.25, -0.77], "correction_for_the_hole's_images_already_included_eV": 3.14}}], "agreement_of_the_functionals": {"shifts_whose_sign_they_agree_on": 9, "shifts_whose_sign_they_disagree_on": 0, "other_shifts_within_0.1_eV_of_zero_in_one_or_more": 1, "their_mean_span": "0.11 eV, or 6% of the shifts' mean size"}, "clean_face's_top_atoms'_binding_energies_in_r²SCAN_eV": ["O bonded to H and 3 Zn, 0.0 Å deep: 534.63", "Zn bonded to 5 O, 1.1 Å deep: 1024.53", "Zn bonded to 4 O, 1.4 Å deep: 1024.38", "O bonded to 4 Zn, 1.7 Å deep: 533.29", "O bonded to 4 Zn, 2.1 Å deep: 533.06"], "structure": {"about": "In Å, with z along the outward normal. The atoms with lines are numbered, and the rest of the species and the slab's nearest atoms follow.", "cell_ang": [[11.174, 0.0, 0.0], [-5.587, 9.677, 0.0], [0.0, 0.0, 25.0]], "atoms": ["Sn1 0.00 0.00 0.00", "O2 -1.55 -1.25 -0.73", "N3 1.91 0.96 -0.50", "C4 3.11 0.29 0.02", "C5 -0.02 -0.28 2.12", "O6 1.06 -1.70 -0.71", "Zn7 1.76 0.80 -2.54", "Zn8 -1.19 -0.95 -2.73", "O9 -1.01 1.56 -0.61", "H 0.87 -0.83 2.43", "H -0.90 -0.86 2.39", "H -0.05 0.68 2.62", "C 1.90 2.35 -0.04", "H 3.11 -0.75 -0.27", "H 4.01 0.79 -0.36", "H 3.15 0.34 1.12", "H 0.98 2.83 -0.36", "H 1.96 2.41 1.06", "H 2.77 2.89 -0.43", "H -2.38 -0.77 -0.61", "H 0.56 -2.52 -0.51", "Zn -1.13 2.18 -2.41", "O -3.07 -0.81 -3.20", "O -0.14 -2.48 -3.31", "O -0.09 0.62 -3.21", "O 2.72 -0.84 -3.12", "O 2.63 2.51 -3.08", "Zn 1.67 -2.42 -2.52", "H 6.04 2.22 -0.35", "H 0.53 5.33 -0.37", "Zn 1.58 4.14 -2.63", "O 6.20 -0.93 -1.31", "H 6.00 -1.03 -0.37", "O 6.09 2.31 -1.30", "O 0.32 -4.35 -1.11", "O 0.60 5.48 -1.32", "Zn 4.63 -0.92 -2.70", "Zn 4.55 2.38 -2.70", "Zn -4.08 0.80 -2.48", "Zn -4.05 -2.44 -2.46", "Zn -2.99 -0.84 -5.14", "O -1.13 -0.86 -5.85", "Zn -0.17 -2.47 -5.26", "Zn 2.62 2.40 -5.10"]}, "run_times": ["the ground state of a slab in VASP, in PBEsol and then r²SCAN and then HSE06, with its answer to a field (129 atoms): 2,152 s on 16 vCPUs (Intel Xeon).", "a core hole of a slab in VASP, in PBEsol and then r²SCAN and then HSE06, 9 runs (129 atoms): 1,162 to 1,984 s each on 16 vCPUs (AMD EPYC, Intel Xeon)."]}